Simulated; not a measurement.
{"formula": "HgZr2Br4", "space_group": "C2/m", "property": "Bader charges", "method": {"name": "r²SCAN+rVV10, with Bader's analysis of the density", "program": "our DFT code", "known_error": "In our tests on over 100 crystals, our DFT code's and VASP's mean charges of an element differed by 0.01 e in the median, and by about 0.3 e at most, in perchlorates, where our DFT code's match a calculation with all the electrons."}, "notes": ["A Bader charge is not an oxidation state: in a salt it's usually smaller, and in an alloy it also counts how the atoms share the space.", "Our own script averages the atoms' charges, and gives any maximum of the density on a bond between two like atoms of a non-metal or metalloid to those atoms.", "The values leave out spin–orbit coupling."], "caution": "The crystal's structure or ground state is in some doubt; see the notes after the results.", "structure": {"cell": {"a": 18.86, "b": 3.464, "c": 6.436, "beta": 90.46}, "sites": [["Hg", "2a", 0, 0, 0], ["Zr", "4i", 0.253, 0, 0.3052], ["Br", "4i", 0.1407, 0, 0.5741], ["Br", "4i", 0.3319, 0, 0.9259]], "relaxed_in": "r²SCAN+rVV10", "starting_structure": "a calculated one from the Alexandria database"}, "values": {"mean_charges_e": {"Hg": 0.01, "Zr": 1.35, "Br": -0.68}, "mean_basin_volumes_Å3": {"Hg": 42.3, "Zr": 16.0, "Br": 30.9}}, "ground_state": {"method": "r²SCAN+rVV10", "program": "our DFT code", "energy_above_hull_meV_per_atom": 81, "magnetic_order": "none"}, "notes_on_the_results": {"notes": ["The basins leave out 6% of the cell, where the density is under 0.001 electrons per bohr³.", "The remaining notes are on the crystal's structure and ground state.", "The crystal's relaxation moved far from the starting structure.", "At its size, the gap in r²SCAN+rVV10 is typically 20 to 40% too narrow, by our tests, and can be under half the real one."]}, "run_times": {"this_property": ["Our DFT code, r²SCAN+rVV10 single point with Bader charges (7 atoms, 225 k-points): 22 s on 4 vCPUs (Intel Xeon)."]}}